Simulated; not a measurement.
{"formula": "BaSiAs2", "space_group": "I-42d", "property": "piezoelectric response", "method": {"name": "r²SCAN+rVV10, from the Berry phases and stresses of strained cells, the Born charges and the vibrations at Γ, at 0 K, with the response to a field in r²SCAN", "program": "dft", "known_error": "In our tests of r²SCAN on three crystals like wurtzite, d₃₃ was 2 to 20% from the measured one, and a soft crystal's coefficients, or those whose electrons' and atoms' parts largely cancel, can be much further off."}, "notes": ["The coefficients are the independent ones of one domain, in Voigt's notation, with x along a and y in the plane of a and b. e is for a held strain, and d for a free crystal. Both change sign in the inverted crystal."], "caution": "The crystal's structure or ground state is in some doubt; see the notes after the results.", "values": {"largest_longitudinal_e_C_per_m2": 0.35, "largest_longitudinal_d_pC_per_N": 5.8, "largest_shear_d_pC_per_N": 19.1, "size_of_hydrostatic_d_pC_per_N": 0.0, "largest_longitudinal_g_mV_m_per_N": 40.0, "largest_thickness_coupling_k2_percent": 1.2, "largest_shear_thickness_coupling_k2_percent": 3.7, "largest_clamped_film_e31f_C_per_m2": 0.67, "largest_harvesting_figure_GPa": 3.4, "e_C_per_m2": {"e14": 0.14, "e36": 0.65}, "d_pC_per_N": {"d14": 5.4, "d36": 19.1}, "elastic_constants_GPa": {"C11": 111, "C12": 49.5, "C13": 30.5, "C33": 55.9, "C44": 25.2, "C66": 33.9}}, "structure": {"cell": {"a": 7.331, "c": 7.954}, "sites": [["Ba", "4a", 0, 0, 0], ["Si", "4b", 0, 0, 0.5], ["As", "8d", 0.3483, 0.25, 0.125]], "relaxed_in": "r²SCAN+rVV10", "starting_structure": "a calculated one from the Alexandria database"}, "ground_state": {"method": "r²SCAN+rVV10", "program": "dft", "energy_above_hull_meV_per_atom": 23, "magnetic_order": "none"}, "notes_on_the_results": {"notes": ["The longitudinal e is largest in size along (x, y, z) = (0.58, 0.58, 0.58), at +0.35 C/m². Of that, −0.33 comes from the electrons with the atoms held, and +0.68 from the atoms' shifts.", "A plate's most nearly longitudinal thickness vibration has a coupling k² of up to 1.2%, with the plate's normal along (x, y, z) = (0.51, 0.51, 0.69). Along it, the static permittivity with the cell held is 15.5, and the stiffness against stretching is 84 GPa. A shear thickness vibration's k² is up to 3.7%, with the normal along (x, y, z) = (0.67, 0.00, 0.75). Its motion is along (x, y, z) = (0.00, 1.00, 0.00), with an e of 0.39 C/m² in size and a stiffness at zero field of 29.1 GPa. The static permittivity along that normal is 15.3.", "In a film that its substrate holds in the plane, the transverse coefficient e₃₁,f, which is the charge on its faces for a stretch in the plane, is up to 0.67 C/m² in size, with the film's normal along (x, y, z) = (0.32, 0.32, 0.89). With that normal, e₃₁,f is −0.67 C/m² for a stretch along (x, y, z) = (0.71, −0.71, 0.00), against +0.26 for one across that. Of the −0.67, +0.28 comes from the electrons with the atoms held, and −0.95 from the atoms' shifts, to which the vibration at 82 cm⁻¹ (55% Ba and 37% As, by kinetic energy) gives −0.58. The harvesting figure e₃₁,f²/ε is up to 3.4 GPa, with the normal along (x, y, z) = (0.26, 0.26, 0.93), where the film's relative permittivity is 14.9.", "In size, the largest longitudinal d is 5.8 pC/N, along (x, y, z) = (0.58, 0.58, 0.58). The largest voltage coefficient g of a plate with electrodes on its faces, which is d over the free crystal's permittivity, both along its normal, is 40.0 mV m/N, along (x, y, z) = (0.57, 0.57, 0.58). The largest shear coefficient of any cut is 19.1 pC/N in size, with the field along c, and the shear in the plane normal to the field. The crystal isn't polar, so an equal pressure on all sides gives no polarisation.", "The remaining notes are on the crystal's structure and ground state.", "The crystal lies 23 meV per atom above another structure of this formula, one from Alexandria in space group C2/c.", "At its size, the gap in r²SCAN+rVV10 is typically 20 to 40% too narrow, by our tests, and can be under half the real one."]}, "run_times": {"this_property": ["r²SCAN+rVV10 finite-difference Γ-point phonons with their ground state (8 atoms, 192 k-points): 94 s on 16 vCPUs (Intel Xeon).", "r²SCAN DFPT permittivity and Born charges with their ground state (8 atoms, 192 k-points, further k-points of its own for the field's response): 82 s on 16 vCPUs (Intel Xeon).", "r²SCAN+rVV10 single point with Berry-phase polarisation, 3 runs (8 atoms, 7×7×7 k-mesh): 23 to 48 s each on 4 vCPUs (Intel Xeon), summing to 2.0 min.", "r²SCAN+rVV10 single point with Berry-phase polarisation, 2 runs (8 atoms, 7×7×7 k-mesh): 18 to 27 s each on 16 vCPUs (Intel Xeon).", "Together these used 67 vCPU-minutes."]}}